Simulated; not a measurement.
{"formula": "C8H5F", "space_group": "P2_1", "property": "relaxed structure and formation energy", "method": {"name": "r²SCAN+rVV10", "program": "dft", "known_error": "On molecular and organic crystals with hydrogen in our tests, none with a Hubbard U, it put 14 formation energies 0.1 eV per atom below their measured enthalpies, and made volumes 5% too small, on average. Its competing phases and elements may have used any of our builds. Put on one zero, their energies agreed within 0.13 meV per atom in nine of ten, but about one magnetic run in fifty ended in another state."}, "notes": ["The hull is built from a list of measured and predicted phases of these elements, in the same method. Most of those were relaxed by a learned potential and then loosely by DFT, which in a few left the potential's cell as it was.", "The formation energy leaves out zero-point energy, which matters with so much hydrogen.", "The cohesive energy is relative to free atoms, and not to free molecules.", "An organic compound can lie far above the hull and still keep, since its bonds change only over high barriers.", "A label such as C1 counts that element's sites, in the structure's order.", "The formation energy is relative to graphite, H₂ molecules and F₂ molecules.", "Our list of phases has no other structure of this formula, so none was compared.", "In a crystal of molecules, the gap in r²SCAN+rVV10 was typically 35 to 45% narrower than by G₀W₀ in our tests."], "values": {"formation_energy_eV_per_atom": 0.022, "energy_above_hull_meV_per_atom": 354, "cohesive_energy_eV_per_atom": 5.28, "band_gap_eV": 3.76, "gap_is_direct": false, "least_direct_gap_eV": 3.82, "density_g_per_cm3": 1.4, "volume_Å3_per_atom": 10.19, "magnetic_order": "none", "dimensions_of_bonding": 0, "is_polar": true, "nearest_neighbours_Å": {"C–H": 1.06, "C–C": 1.21, "C–F": 1.35}, "neighbours": {"C1": "1 H at 1.06 Å and 1 C at 1.21 Å", "C2": "2 C at 1.21 and 1.42 Å (180° apart)", "C3": "1 F at 1.35 Å and 2 C at 1.38 and 1.40 Å", "C4": "3 C (1 at 1.40, 1 at 1.41 and 1 at 1.42 Å)", "C5, C6, C7 and C8": "1 H at 1.08 to 1.09 Å and 2 C at 1.38 to 1.41 Å (C–C–C 118 to 121°)", "H1, H2, H3, H4 and H5": "1 C at 1.06 to 1.09 Å", "F": "1 C at 1.35 Å"}, "lowest_mixture_of_other_formulas": [{"formula": "C", "share_of_atoms": 0.5}, {"formula": "CH4", "space_group": "I-43m", "share_of_atoms": 0.357, "formation_energy_eV_per_atom": -0.258, "structure_is_from": "the Materials Project"}, {"formula": "HF", "space_group": "Cmc2_1", "share_of_atoms": 0.143, "formation_energy_eV_per_atom": -1.678, "structure_is_from": "our own calculations"}], "energy_above_that_mixture_meV_per_atom": 354}, "measured": ["Measured at 90 K: a = 7.051 Å, b = 5.932 Å, c = 7.485 Å and β = 103.46° (Dikundwar et al., Crystal Growth & Design, 2011; COD 4510938). The relaxed volume is 6.3% smaller. In the measured cell, the relaxed fractional coordinates put every atom but H within 0.06 Å of its measured place, and every H within 0.22 Å. A measured place of H is often rough, above all where it was found with X-rays, which hardly see H and put it too near the atom that it is bonded to.", "Measured: volume 10.87 Å³/atom (90 K, diffraction)."], "structure": {"cell": {"a": 6.962, "b": 5.862, "c": 7.206, "beta": 104.1}, "sites": [["C", "2a", -0.0068, 0, 0.3496], ["C", "2a", 0.1112, 0.8675, 0.3128], ["C", "2a", 0.1859, 0.5032, 0.1805], ["C", "2a", 0.2493, 0.7111, 0.2702], ["C", "2a", 0.3139, 0.3473, 0.132], ["C", "2a", 0.4155, 0.1025, 0.7335], ["C", "2a", 0.4535, 0.7573, 0.3137], ["C", "2a", 0.4851, 0.8988, 0.825], ["H", "2a", 0.1048, 0.6231, 0.6155], ["H", "2a", 0.2552, 0.1906, 0.0613], ["H", "2a", 0.2591, 0.1418, 0.6999], ["H", "2a", 0.3834, 0.7792, 0.8654], ["H", "2a", 0.5057, 0.9168, 0.3843], ["F", "2a", 0.009, 0.9551, 0.8608]], "relaxed_in": "r²SCAN+rVV10", "before_relaxation": {"source": "a measured one from the Crystallography Open Database", "space_group": "P2_1", "cell": {"a": 7.051, "b": 5.932, "c": 7.485, "beta": 103.46}, "sites": [["C", "2a", 0.0001, 0, 0.3508], ["C", "2a", 0.112, 0.8696, 0.3136], ["C", "2a", 0.1878, 0.5099, 0.1788], ["C", "2a", 0.2492, 0.7119, 0.2693], ["C", "2a", 0.312, 0.3569, 0.1297], ["C", "2a", 0.4199, 0.1016, 0.7345], ["C", "2a", 0.4512, 0.7544, 0.3129], ["C", "2a", 0.4894, 0.9045, 0.827], ["H", "2a", 0.0878, 0.6025, 0.6199], ["H", "2a", 0.2647, 0.2245, 0.0688], ["H", "2a", 0.2867, 0.1311, 0.7042], ["H", "2a", 0.4026, 0.8037, 0.8602], ["H", "2a", 0.4987, 0.8865, 0.3742], ["F", "2a", 0.0069, 0.9655, 0.8633]]}}, "notes_on_the_results": {"notes": ["DFT reaches this structure both by itself and after a learned potential has taken the relaxation's first steps. No distortion of lower symmetry was looked for, except any that an order of spins or orbitals brings, so the crystal may be unstable against one.", "Its volume ends 6% smaller than in the measured structure from which it began. The calculation leaves out thermal and zero-point expansion.", "The strongest bonds, judged by their lengths, form separate C₈H₅F groups, and the shortest contact between those is H–F at 2.39 Å. Between atoms other than H it is C–F at 3.07 Å.", "No moments survive from a start with parallel spins.", "The band gap is indirect, from the zone-boundary point k = (0.5, 0, 0) to the zone-boundary point k = (0.5, 0, −0.5). The least direct gap lies at a point near k = (0.27, 0, 0.37). Here k is in the reciprocal axes of the conventional cell."]}, "run_times": {"relaxation_and_ground_state": ["The learned potential PET-MAD, first guess at the structure, which DFT may not use (28 atoms): 16 s on 4 vCPUs (Intel Xeon).", "r²SCAN+rVV10 single point, 2 runs (28 atoms, 36 k-points, spin-polarised): 7 to 8 s each on 16 vCPUs (AMD EPYC).", "r²SCAN+rVV10 relaxation, 5 runs (28 atoms): from 6 s (36 k-points, 2 steps) to 16 s (36 k-points, 12 steps) on 16 vCPUs (AMD EPYC), summing to 56 s.", "r²SCAN+rVV10 single point with band energies, 3 runs (28 atoms, 36 k-points): from 6 s (bands at 30 k-points) to 12 s (bands at 101 k-points) on 16 vCPUs (AMD EPYC), summing to 25 s.", "Together these used 27 vCPU-minutes."]}}